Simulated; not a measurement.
{"material": "amorphous SiO₂/largely crystalline HfO₂ with an oxide layer of 75% Ba and 25% Mg", "family": "dipole layers between amorphous silica and largely crystalline hafnia", "design": {"dopant": "Ba", "codopant": "Mg", "share": 25}, "added_cations_1e14_per_cm2": {"Ba": 5.44, "Mg": 1.81}, "method": "Learned potentials made this structure. NEP89 quenched the two films, and PET-MAD relaxed them, and then, with every mass set to 25 u, melted the middle of the stack at 5000 K, held it at 3200 K for 4.5 ps, cooled it to 1400 K in 9 ps and then to 100 K, and relaxed it. r²SCAN at 500 eV (PAW, Γ point, dipole correction) then relaxed it for up to 12 steps, towards 0.12 eV/Å. Atoms tagged 0 stayed where the potentials put them, and those tagged 2 moved as one body. The undoped stacks' and crystalline oxides' values were calculated beforehand in the DFT code, with the same PAW files. A threshold shift is the vacuum step of a blank, which is the same stack with a layer of HfO₂, less this stack's.", "check_against_measurements": "This method missed its check: for six elements, differences between mean shifts were 0.32 V off, where 0.25 was allowed and predicting no change gives 0.44. That supports a large change's direction, and not its size. The other quantities are unchecked. No measured shift was compared for Ba.", "limits": "There is no silicon channel, gate metal or fixed charge, and the layer was put at the interface by hand. The potentials have no explicit long-range electrostatics. PET-MAD's energies favour large dipoles more than r²SCAN's do, so it probably exaggerates differences between layers. The slab's free faces can set its gap. The melt's height is fixed by an assumed volume for each oxide, which the added thickness mostly repeats.", "note": "This is one small glass. Its step scatters from glass to glass by 0.6 to 1.2 V, depending on the layer, so only the mean of many is a prediction. A state's shares are as the DFT code divides it among the atoms, and another division would give other shares.", "zero_of_the_shifts": "The blank only adds HfO₂ to HfO₂, which should shift nothing, yet its vacuum step lies 0.26 ± 0.05 V from that of the stack with no layer, for an unknown cause. So the zero of these shifts is unsure by about that much, and those from the blank were mostly more negative than the measured ones.", "threshold_shift_of_all_cells_V": {"mean": -1.314, "standard_error": 0.082, "cells": 126, "mean_from_the_stack_with_no_layer": -1.048}, "r2SCAN": {"vacuum_step_hafnia_less_silica_eV": -0.879, "slab_gap_eV": 4.088, "highest_filled_state_shares": {"O": 0.91, "Si": 0.0, "Hf": 0.03, "Ba": 0.05, "Mg": 0.0}, "lowest_empty_state_shares": {"O": 0.4, "Si": 0.0, "Hf": 0.6, "Ba": 0.0, "Mg": 0.0}, "threshold_shift_V": -0.978, "largest_force_left_eV_per_angstrom": 0.04, "dopants": {"Ba": {"effective_coordination_number": 6.14, "oxygen_bond_angstrom": 2.716, "share_of_its_oxygens_on_Si": 0.55, "share_of_its_oxygens_on_Hf": 0.55}, "Mg": {"effective_coordination_number": 3.49, "oxygen_bond_angstrom": 1.937, "share_of_its_oxygens_on_Si": 0.57, "share_of_its_oxygens_on_Hf": 0.43}}, "Si_O_Si_bridges": 43, "oxygens_on_one_Si": 10, "O_O_bonds": 0}, "structure_from_the_learned_potentials": {"cell_angstrom": [10.5, 10.5, 29.0], "elements": "O O Si O Si O O O O O Si Si O O O O O O O Si O O Si O O O O O Si O O O O Si O Si O Si O O Si O O O Si O O O Si O Si Si Si Si Si O O O O O O O O O Si Si Si Si O Si O Si Hf O O O Hf Hf O O O O O O Hf Hf O O O O O O O O O O O O O O O Hf Hf O O Hf Hf O O Hf Hf O O O Hf O O Hf Hf Hf O Hf O O O O O Hf O O Hf Hf O Hf O O O O Hf Hf O O Hf Hf Ba Ba O Mg O O O O Ba Ba Ba O Mg Ba O O", "tags": "0001001101111000001110110011010100000101011001001011111111001111100000001122122121212221211112212222221121111222212211221121211222112111121211121111111111111111", "positions_angstrom": [[3.497, 2.172, 6.152], [4.709, 10.22, 8.479], [0.591, 2.062, 8.514], [7.471, 2.581, 9.265], [2.102, 1.363, 6.162], [1.678, 7.81, 5.055], [0.756, 2.098, 10.138], [2.996, 3.365, 10.468], [9.574, 1.588, 8.171], [8.588, 0.458, 10.41], [6.822, 4.004, 9.647], [8.498, 6.159, 11.05], [5.554, 3.906, 10.615], [1.025, 2.388, 5.497], [9.637, 4.157, 6.245], [4.038, 8.484, 5.707], [7.383, 0.137, 8.121], [5.687, 0.768, 6.312], [4.718, 8.127, 10.72], [4.097, 4.387, 11.131], [10.044, 6.199, 10.398], [10.448, 8.305, 8.788], [4.525, 1.005, 9.454], [7.905, 4.737, 10.625], [1.365, 6.654, 7.435], [8.922, 6.267, 7.866], [8.033, 7.381, 10.02], [2.304, 7.791, 9.721], [2.509, 8.99, 5.813], [9.601, 0.869, 12.856], [2.26, 10.498, 5.287], [3.031, 0.834, 10.034], [4.19, 7.248, 8.083], [8.236, 1.189, 8.99], [9.948, 6.637, 5.52], [6.011, 10.142, 7.454], [7.526, 5.428, 5.826], [3.854, 7.24, 9.683], [5.747, 3.474, 6.227], [1.963, 1.751, 12.385], [4.978, 2.168, 6.767], [8.019, 8.148, 14.802], [3.337, 10.004, 18.005], [4.911, 2.234, 8.41], [9.001, 5.64, 6.374], [6.215, 7.911, 12.893], [5.216, 6.1, 6.187], [1.629, 1.094, 7.711], [2.303, 9.592, 16.767], [0.963, 3.523, 7.874], [4.718, 8.332, 12.363], [9.4, 7.125, 9.133], [5.511, 0.81, 12.383], [2.262, 1.989, 10.856], [7.8, 7.902, 13.24], [3.774, 5.751, 10.259], [8.394, 6.475, 12.617], [1.437, 0.446, 16.518], [6.573, 4.87, 8.28], [2.074, 9.091, 7.365], [4.653, 9.939, 12.673], [5.466, 1.09, 10.758], [7.075, 0.456, 12.651], [5.124, 1.915, 13.438], [8.504, 0.091, 11.996], [6.244, 4.941, 6.673], [4.938, 7.596, 6.715], [1.471, 7.997, 8.361], [6.199, 8.6, 6.987], [1.042, 6.544, 5.836], [1.518, 5.007, 5.552], [0.704, 3.779, 6.272], [9.915, 9.446, 19.826], [0.315, 3.893, 13.631], [6.378, 6.616, 22.13], [9.878, 4.093, 21.94], [2.854, 3.797, 19.772], [8.127, 5.5, 22.422], [8.123, 9.379, 23.876], [8.146, 0.156, 20.266], [6.377, 4.091, 21.938], [8.416, 8.246, 19.342], [2.877, 6.615, 22.132], [6.05, 4.915, 17.965], [4.627, 5.501, 22.422], [1.126, 0.253, 22.408], [8.13, 6.94, 23.942], [0.993, 2.924, 19.821], [9.876, 1.372, 22.122], [3.06, 9.239, 15.41], [5.898, 7.615, 18.834], [4.58, 2.722, 20.005], [4.607, 5.253, 20.252], [4.624, 9.38, 23.88], [4.627, 6.94, 23.945], [9.357, 2.713, 18.54], [6.374, 9.343, 21.927], [4.625, 4.126, 23.891], [9.877, 6.618, 22.12], [4.625, 1.684, 23.937], [9.877, 9.346, 21.925], [6.378, 8.09, 23.513], [4.571, 6.3, 18.143], [4.611, 10.282, 20.235], [2.877, 9.341, 21.926], [6.213, 4.032, 19.772], [9.945, 4.283, 19.707], [1.185, 5.386, 20.3], [6.386, 10.314, 18.212], [1.126, 5.5, 22.421], [9.877, 8.088, 23.507], [1.128, 4.127, 23.893], [1.126, 1.684, 23.939], [1.398, 8.304, 17.239], [2.877, 8.089, 23.513], [2.876, 1.367, 22.121], [1.4, 6.11, 15.091], [4.689, 1.276, 18.459], [9.877, 2.834, 23.52], [6.376, 2.833, 23.519], [6.581, 2.376, 18.648], [0.822, 1.809, 18.055], [8.125, 4.126, 23.895], [8.005, 1.033, 16.238], [2.875, 4.091, 21.937], [3.23, 7.474, 19.213], [4.528, 6.951, 16.319], [4.625, 0.251, 22.406], [1.122, 6.939, 23.942], [6.376, 1.368, 22.124], [8.071, 1.124, 18.185], [1.401, 6.648, 18.57], [8.126, 1.684, 23.941], [2.771, 9.274, 19.864], [2.821, 2.189, 18.356], [8.072, 4.945, 20.214], [10.245, 5.555, 18.114], [1.125, 9.379, 23.879], [0.111, 4.605, 15.458], [8.126, 0.254, 22.407], [0.884, 8.083, 19.89], [1.219, 0.101, 20.228], [6.603, 9.123, 19.796], [2.876, 2.833, 23.516], [5.628, 9.579, 15.702], [1.59, 5.949, 12.409], [8.676, 9.0, 12.362], [3.05, 7.272, 15.075], [2.787, 5.116, 18.183], [4.856, 1.543, 16.527], [9.923, 0.136, 18.175], [3.768, 4.568, 12.655], [2.972, 2.289, 14.792], [7.974, 6.623, 17.26], [6.698, 3.14, 15.432], [8.702, 4.799, 15.644], [0.147, 2.372, 12.541], [9.811, 10.089, 15.199], [3.562, 7.561, 13.136], [0.784, 3.048, 16.516]]}, "structure_after_r2SCAN": {"cell_angstrom": [10.5, 10.5, 29.0], "elements": "O O Si O Si O O O O O Si Si O O O O O O O Si O O Si O O O O O Si O O O O Si O Si O Si O O Si O O O Si O O O Si O Si Si Si Si Si O O O O O O O O O Si Si Si Si O Si O Si Hf O O O Hf Hf O O O O O O Hf Hf O O O O O O O O O O O O O O O Hf Hf O O Hf Hf O O Hf Hf O O O Hf O O Hf Hf Hf O Hf O O O O O Hf O O Hf Hf O Hf O O O O Hf Hf O O Hf Hf Ba Ba O Mg O O O O Ba Ba Ba O Mg Ba O O", "tags": "0001001101111000001110110011010100000101011001001011111111001111100000001122122121212221211112212222221121111222212211221121211222112111121211121111111111111111", "positions_angstrom": [[3.497, 2.172, 6.152], [4.709, 10.22, 8.479], [0.591, 2.062, 8.514], [7.513, 2.612, 9.262], [2.102, 1.363, 6.162], [1.678, 7.81, 5.055], [0.788, 2.099, 10.121], [2.966, 3.451, 10.476], [9.574, 1.588, 8.171], [8.621, 0.464, 10.377], [6.823, 4.011, 9.65], [8.494, 6.193, 11.041], [5.534, 3.88, 10.587], [1.025, 2.388, 5.497], [9.637, 4.157, 6.245], [4.038, 8.484, 5.707], [7.383, 0.137, 8.121], [5.687, 0.768, 6.312], [4.82, 8.214, 10.579], [4.11, 4.426, 11.127], [10.026, 6.178, 10.36], [10.448, 8.305, 8.788], [4.564, 1.008, 9.444], [7.851, 4.778, 10.67], [1.365, 6.654, 7.435], [8.922, 6.267, 7.866], [8.035, 7.409, 10.003], [2.32, 7.804, 9.716], [2.509, 8.99, 5.813], [9.615, 1.072, 12.772], [2.26, 10.498, 5.287], [3.11, 0.895, 10.116], [4.19, 7.248, 8.083], [8.236, 1.189, 8.99], [9.948, 6.637, 5.52], [6.011, 10.142, 7.454], [7.526, 5.428, 5.826], [3.885, 7.281, 9.67], [5.747, 3.474, 6.227], [1.952, 1.862, 12.401], [4.978, 2.168, 6.767], [8.075, 8.381, 14.694], [3.552, 10.427, 17.569], [4.911, 2.234, 8.41], [9.001, 5.64, 6.374], [6.316, 8.044, 12.742], [5.216, 6.1, 6.187], [1.629, 1.094, 7.711], [2.494, 10.051, 16.347], [0.963, 3.523, 7.874], [4.818, 8.448, 12.212], [9.396, 7.132, 9.123], [5.603, 0.877, 12.242], [2.274, 2.05, 10.872], [7.885, 8.048, 13.15], [3.835, 5.808, 10.276], [8.441, 6.579, 12.594], [1.607, 0.891, 16.171], [6.573, 4.87, 8.28], [2.074, 9.091, 7.365], [4.708, 10.042, 12.514], [5.649, 1.072, 10.62], [7.129, 0.447, 12.633], [5.197, 2.065, 13.178], [8.576, 0.18, 11.966], [6.244, 4.941, 6.673], [4.938, 7.596, 6.715], [1.471, 7.997, 8.361], [6.199, 8.6, 6.987], [1.042, 6.544, 5.836], [1.518, 5.007, 5.552], [0.704, 3.779, 6.272], [10.057, 9.889, 19.398], [0.39, 4.203, 13.487], [6.546, 7.124, 21.683], [10.046, 4.601, 21.493], [3.042, 4.259, 19.354], [8.296, 6.009, 21.975], [8.292, 9.888, 23.429], [8.314, 0.627, 19.833], [6.546, 4.6, 21.491], [8.561, 8.697, 18.944], [3.046, 7.123, 21.684], [6.156, 5.345, 17.542], [4.795, 6.01, 21.975], [1.294, 0.761, 21.961], [8.299, 7.449, 23.495], [1.192, 3.405, 19.471], [10.045, 1.88, 21.675], [3.201, 9.69, 14.973], [6.043, 8.085, 18.435], [4.772, 3.202, 19.62], [4.774, 5.733, 19.823], [4.793, 9.889, 23.433], [4.796, 7.448, 23.498], [9.546, 3.102, 18.232], [6.543, 9.852, 21.479], [4.794, 4.635, 23.444], [10.046, 7.126, 21.673], [4.794, 2.193, 23.49], [10.046, 9.855, 21.477], [6.546, 8.598, 23.065], [4.721, 6.76, 17.753], [4.774, 10.758, 19.803], [3.046, 9.85, 21.479], [6.388, 4.5, 19.347], [10.127, 4.727, 19.288], [1.335, 5.889, 19.854], [6.562, 10.774, 17.799], [1.295, 6.009, 21.974], [10.046, 8.597, 23.06], [1.296, 4.635, 23.446], [1.295, 2.192, 23.492], [1.586, 8.751, 16.795], [3.046, 8.598, 23.066], [3.045, 1.876, 21.673], [1.415, 6.53, 14.853], [4.885, 1.75, 18.086], [10.046, 3.342, 23.073], [6.545, 3.342, 23.071], [6.769, 2.843, 18.254], [0.999, 2.177, 17.786], [8.294, 4.635, 23.447], [8.18, 1.462, 15.828], [3.044, 4.599, 21.49], [3.366, 7.926, 18.807], [4.625, 7.428, 15.954], [4.794, 0.76, 21.959], [1.291, 7.448, 23.495], [6.545, 1.876, 21.677], [8.232, 1.585, 17.76], [1.57, 7.088, 18.127], [8.295, 2.193, 23.493], [2.928, 9.736, 19.42], [3.007, 2.615, 18.004], [8.251, 5.436, 19.741], [10.455, 5.93, 17.621], [1.294, 9.888, 23.432], [0.184, 4.998, 15.31], [8.295, 0.763, 21.96], [1.039, 8.561, 19.423], [1.374, 0.6, 19.727], [6.759, 9.595, 19.376], [3.045, 3.342, 23.069], [5.766, 10.004, 15.365], [1.622, 6.151, 12.249], [8.841, 9.097, 12.295], [3.074, 7.689, 14.815], [2.957, 5.565, 17.756], [5.047, 2.015, 16.17], [10.05, 0.525, 17.727], [3.821, 4.638, 12.657], [3.103, 2.773, 14.607], [8.094, 6.975, 16.972], [6.831, 3.51, 14.946], [8.769, 5.127, 15.382], [0.178, 2.584, 12.56], [9.969, 10.284, 15.055], [3.629, 7.673, 12.91], [0.95, 3.458, 16.293]]}, "run_times": ["melt and quench of 2 cells with the learned potential PET-MAD, 64 runs (160 atoms): 1,938 to 5,224 s each on 4 vCPUs (AMD EPYC, Intel Xeon).", "r²SCAN relaxation, 127 runs (160 atoms): 118 to 1,087 s each on 16 vCPUs (AMD EPYC, Intel Xeon).", "HSE06 single point, 4 runs (160 atoms): 480 to 941 s each on 16 vCPUs (AMD EPYC, Intel Xeon)."]}